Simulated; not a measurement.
{"formula": "YRh2Al5", "space_group": "Immm", "property": "relaxed structure and formation energy", "method": {"name": "r²SCAN", "program": "dft", "known_error": "On alloys and other crystals with few anions or none in our tests, it missed measured formation enthalpies by 0.05 eV per atom and volumes by 1.5% on average. Its competing phases and elements may have used any of our builds. Put on one zero, their energies agreed within 0.13 meV per atom in nine of ten, but about one magnetic run in fifty ended in another state."}, "notes": ["A learned potential took the relaxation's first steps, and DFT finished it. No distortion of lower symmetry was looked for, except any that an order of spins or orbitals brings, so the crystal may be unstable against one.", "The hull is built from a list of measured and predicted phases of these elements, in the same method. Most of those were relaxed by a learned potential and then loosely by DFT, which in a few left the potential's cell as it was.", "In our tests the cohesive energies of 22 transition metals missed by 0.4 eV per atom on average, and a compound carries its elements' errors in proportion.", "The states at the Fermi level are averaged over about 0.1 eV.", "A label such as Al1 counts that element's sites, in the structure's order.", "The formation energy is relative to hcp Y (ferromagnetic in r²SCAN, unlike the real metal; the moments lower that metal by about 40 meV per Y atom), fcc Rh and fcc Al.", "Our list of phases has no other structure of this formula, so none was compared."], "structure": {"cell": {"a": 3.937, "b": 7.259, "c": 9.754}, "sites": [["Y", "2a", 0, 0, 0], ["Rh", "4j", 0.5, 0, 0.2551], ["Al", "2d", 0.5, 0, 0.5], ["Al", "8l", 0, 0.1897, 0.3463]], "relaxed_in": "r²SCAN", "before_relaxation": {"source": "a guess, made by putting other elements into a known structure and scaling its cell", "space_group": "Immm", "cell": {"a": 4.028, "b": 7.146, "c": 9.807}, "sites": [["Y", "2a", 0, 0, 0], ["Rh", "4j", 0.5, 0, 0.2638], ["Al", "2d", 0.5, 0, 0.5], ["Al", "8l", 0, 0.1878, 0.3375]]}}, "values": {"formation_energy_eV_per_atom": -0.79, "energy_above_hull_meV_per_atom": 138, "cohesive_energy_eV_per_atom": 4.91, "band_gap_eV": 0.0, "states_at_fermi_level_per_eV_per_atom": 0.45, "unenhanced_sommerfeld_coefficient_mJ_per_K2_per_mol_of_atoms": 1.06, "density_g_per_cm3": 5.12, "volume_Å3_per_atom": 17.43, "magnetic_order": "none", "dimensions_of_bonding": 3, "is_polar": false, "nearest_neighbours_Å": {"Rh–Al": 2.39, "Y–Rh": 3.17}, "neighbours": {"Y": "4 Rh at 3.17 Å and 14 Al (8 at 3.35, 2 at 3.63 and 4 at 3.65 Å)", "Rh": "7 Al (1 at 2.39, 2 at 2.46 and 4 at 2.56 Å) and 2 Y at 3.17 Å", "Al1": "2 Rh at 2.39 Å (180° apart), 8 Al at 2.83 Å and 2 Y at 3.63 Å", "Al2": "3 Rh (1 at 2.46 and 2 at 2.56 Å), 6 Al at 2.75 to 3.00 Å and 3 Y (2 at 3.35 and 1 at 3.65 Å)"}, "shortest_distances_of_other_pairs_Å": {"Y–Y": 3.94, "Rh–Rh": 3.94}, "lowest_mixture_of_other_formulas": [{"formula": "Y2Rh3Al9", "space_group": "Cmcm", "share_of_atoms": 0.875, "formation_energy_eV_per_atom": -0.894, "structure_is_from": "the Materials Project"}, {"formula": "RhAl", "space_group": "Pm-3m", "share_of_atoms": 0.125, "formation_energy_eV_per_atom": -1.167, "structure_is_from": "the Materials Project"}], "energy_above_that_mixture_meV_per_atom": 138}, "notes_on_the_results": {"notes": ["No lower state came from starting with parallel or opposed spins."]}, "run_times": {"relaxation_and_ground_state": ["The learned potential PET-MAD, first guess at the structure, which DFT may not use (8 atoms): 12 s on 4 vCPUs (AMD EPYC).", "r²SCAN single point, 7 runs (8 atoms): from 8 s (288 k-points, light settings) to 17 s (288 k-points, spin-polarised, light settings) on 4 vCPUs (AMD EPYC), summing to 87 s.", "r²SCAN single point, 4 runs (16 atoms, 144 k-points, spin-polarised, light settings): 10 to 12 s each on 16 vCPUs (AMD EPYC), summing to 42 s.", "r²SCAN relaxation, 2 runs (8 atoms): 9 s (288 k-points, 7 steps) and 11 s (640 k-points, 5 steps) on 16 vCPUs (AMD EPYC).", "r²SCAN single point with band energies (8 atoms, 320 k-points, bands at 286 k-points): 7 s on 16 vCPUs (AMD EPYC).", "Together these used 25 vCPU-minutes."]}}